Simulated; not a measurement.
{"material": "amorphous Cu₆₁Ni₁₈Ta₁₃Zr₈", "family": "amorphous metals", "design": {"base": "Cu", "second": "Zr", "second_percent": 8, "third": "Ta", "third_percent": 13, "fourth": "Ni", "fourth_percent": 18}, "nominal_atomic_percent": {"Cu": 61.0, "Ni": 18.0, "Ta": 13.0, "Zr": 8.0}, "method": "One cell of this glass, which learned potentials quenched from the melt and DFT then relaxed. One cell's values scatter about the glass's. So fast a quench leaves more disorder than a real glass has, and the composition may really crystallise or unmix. VASP then calculated the cells in r²SCAN at one k-point, without spin. A cell counts as relaxed if no force is over 0.15 eV/Å. For the moduli, our DFT code relaxed the atoms of this cell further, to a tolerance of 0.01 eV/Å, in r²SCAN at one k-point, at VASP's volume and with spin treated as in VASP. No atom moved by more than 0.07 Å. Our DFT code then relaxed the atoms again under each of six strains, at ±1%. A cell gives no moduli if an atom then moves by over 0.15 Å. One k-point is coarse for a metal, so a finer mesh could move the moduli either way. The moduli are Voigt's averages, an upper bound. Neighbours are counted within the mean of their solid-angle shells, and their means are over the atoms. The mean bond length averages each kind of bond's median. The formation energy is from the elements' crystals and molecules, whose runs had their own cutoff and k-meshes, with no correction.", "check_against_measurements": {"summary": "Against measurements on amorphous metals, this method's mean error, and its root-mean-square error in a change, were: density 3% high and 9% (31 cases); Young's modulus 9% low and 17% (58 cases, and 2 with no value). Over amorphous materials of all sorts, they were 1% high and 2% for 50 bond lengths, and 1% high and 13% for 53 coordination numbers. No formation energy or thermal conductivity was compared. Magnetisations were compared almost only for alloys rich in Fe, Co and Ni. The spins start parallel, so a dilute alloy can keep a moment here and really be no ferromagnet, as Co₄₅Y₅₅ did, with 0.12 T. Moduli for which DFT relaxed the atoms under strain, as here, weren't compared with measurements. In those that were, a learned potential proposed how the atoms shift, which relaxes them less fully, and so gives stiffer values. So this record's method is probably further below measured moduli, on average, than that comparison shows.", "properties": {"density": {"bar": "missed, with an error in a change of 9%, against a bar of 5.5% and 80% for predicting no change", "least_change_taken_as_resolved": "10%"}, "Young's modulus": {"bar": "unchecked", "least_change_taken_as_resolved": "22%"}}}, "atoms_in_the_cell": {"Cu": 61, "Ni": 18, "Ta": 13, "Zr": 8}, "density_g_per_cm3": 10.072, "youngs_modulus_gpa": 96.476, "mean_coordination": 12.0, "mean_bond_length_angstrom": 2.634, "formation_energy_ev_per_atom": 0.009, "bulk_modulus_gpa": 163.287, "shear_modulus_gpa": 34.418, "failures": [], "structure_from_the_learned_potential": {"cubic_cell_side_angstrom": 10.984, "positions_angstrom": {"Cu": [[9.517, 0.333, 1.392], [4.746, 9.828, 1.555], [3.348, 6.907, 6.045], [5.315, 1.171, 5.639], [9.136, 9.383, 10.884], [10.055, 8.272, 4.744], [3.087, 4.565, 5.391], [8.184, 2.889, 8.91], [7.224, 0.972, 1.001], [1.196, 5.958, 1.884], [9.742, 8.39, 2.209], [4.126, 3.297, 0.818], [3.977, 5.474, 1.82], [0.248, 10.91, 10.516], [9.551, 10.37, 3.672], [7.294, 8.737, 4.776], [0.169, 1.566, 2.866], [4.772, 5.052, 6.998], [9.573, 2.781, 6.892], [8.822, 9.902, 6.211], [7.797, 1.026, 7.128], [4.268, 10.385, 10.059], [9.757, 0.935, 5.397], [10.366, 6.14, 3.726], [0.22, 9.811, 6.469], [10.099, 0.431, 7.965], [1.647, 8.109, 7.568], [1.008, 6.405, 5.56], [3.857, 9.132, 7.031], [8.652, 1.757, 3.125], [7.763, 7.03, 3.106], [5.67, 8.958, 8.615], [1.878, 3.624, 1.554], [1.993, 8.746, 5.173], [5.892, 2.73, 7.696], [10.376, 3.052, 4.566], [2.898, 8.395, 9.843], [4.805, 1.069, 0.873], [2.84, 6.455, 3.778], [2.998, 0.114, 5.664], [0.884, 10.872, 4.428], [2.422, 10.222, 0.565], [0.505, 10.214, 2.014], [7.647, 2.476, 5.256], [2.016, 2.173, 4.546], [8.285, 9.99, 8.633], [0.841, 3.874, 6.359], [7.23, 0.201, 4.517], [2.744, 6.041, 10.767], [2.292, 1.444, 10.621], [5.661, 7.329, 6.214], [9.14, 1.018, 10.124], [2.512, 1.317, 2.119], [0.143, 2.168, 0.518], [4.021, 6.998, 8.353], [3.719, 3.458, 3.314], [4.499, 0.765, 3.403], [7.973, 6.568, 5.383], [7.566, 8.158, 7.203], [6.249, 10.114, 6.57], [1.27, 4.464, 3.879]], "Ni": [[6.369, 3.052, 10.834], [2.699, 10.037, 3.083], [2.41, 3.722, 9.958], [5.51, 3.523, 5.249], [0.914, 1.383, 6.631], [6.342, 6.376, 8.342], [5.485, 7.554, 2.31], [10.674, 9.123, 8.839], [6.576, 9.632, 10.834], [7.749, 7.87, 9.507], [10.489, 3.921, 2.305], [9.731, 5.007, 5.837], [7.627, 7.559, 0.791], [4.292, 2.081, 9.568], [9.918, 6.819, 9.761], [9.929, 4.681, 8.356], [1.017, 8.084, 3.085], [4.493, 0.38, 7.767]], "Ta": [[6.185, 2.741, 2.764], [6.517, 5.225, 1.419], [0.375, 2.609, 8.838], [9.341, 5.929, 1.345], [5.356, 7.345, 10.683], [8.212, 4.456, 3.696], [7.438, 4.622, 6.886], [7.931, 5.292, 9.888], [3.054, 7.927, 1.69], [0.138, 4.757, 10.696], [4.838, 4.614, 9.606], [8.646, 3.148, 0.815], [5.493, 5.647, 4.152]], "Zr": [[6.461, 0.768, 9.445], [3.25, 2.615, 7.212], [1.986, 10.743, 8.425], [4.632, 9.098, 4.363], [0.563, 8.083, 0.088], [9.954, 7.172, 7.272], [7.312, 9.656, 2.267], [1.76, 5.511, 8.235]]}}, "structure_relaxed_by_dft": {"cubic_cell_side_angstrom": 10.974, "positions_angstrom": {"Cu": [[9.457, 0.336, 1.419], [4.719, 9.79, 1.508], [3.361, 6.906, 6.077], [5.256, 1.183, 5.596], [9.113, 9.358, 10.92], [10.125, 8.297, 4.776], [3.097, 4.578, 5.377], [8.223, 2.888, 8.91], [7.184, 0.979, 0.935], [1.168, 5.938, 1.905], [9.679, 8.376, 2.275], [4.192, 3.296, 0.833], [3.888, 5.425, 1.861], [0.231, 10.92, 10.496], [9.471, 10.36, 3.703], [7.338, 8.774, 4.753], [0.171, 1.561, 2.89], [4.771, 5.069, 7.009], [9.575, 2.804, 6.9], [8.843, 9.895, 6.212], [7.833, 1.008, 7.111], [4.263, 10.265, 10.02], [9.79, 0.951, 5.406], [10.323, 6.157, 3.704], [0.245, 9.823, 6.513], [10.114, 0.451, 7.991], [1.655, 8.092, 7.552], [1.007, 6.421, 5.538], [3.889, 9.118, 7.025], [8.669, 1.775, 3.167], [7.653, 7.024, 3.091], [5.733, 8.944, 8.57], [1.901, 3.614, 1.539], [2.015, 8.737, 5.195], [5.952, 2.761, 7.653], [10.381, 3.068, 4.557], [2.751, 8.356, 9.82], [4.774, 1.037, 0.793], [2.863, 6.502, 3.801], [2.986, 0.102, 5.659], [0.87, 10.802, 4.418], [2.394, 10.204, 0.528], [0.477, 10.225, 2.004], [7.651, 2.545, 5.31], [2.009, 2.138, 4.533], [8.324, 9.955, 8.653], [0.873, 3.83, 6.356], [7.154, 0.264, 4.476], [2.699, 6.009, 10.782], [2.304, 1.459, 10.624], [5.704, 7.295, 6.178], [9.077, 0.997, 10.137], [2.502, 1.288, 2.111], [0.122, 2.151, 0.548], [4.013, 7.016, 8.378], [3.722, 3.406, 3.331], [4.507, 0.695, 3.349], [8.092, 6.605, 5.317], [7.592, 8.128, 7.189], [6.254, 10.111, 6.532], [1.286, 4.46, 3.874]], "Ni": [[6.375, 3.036, 10.676], [2.702, 10.015, 3.063], [2.409, 3.729, 9.965], [5.492, 3.544, 5.248], [0.948, 1.356, 6.628], [6.322, 6.391, 8.37], [5.382, 7.492, 2.333], [10.751, 9.097, 8.874], [6.591, 9.662, 10.792], [7.767, 7.837, 9.524], [10.48, 3.936, 2.304], [9.791, 5.0, 5.824], [7.5, 7.551, 0.814], [4.264, 2.082, 9.515], [9.973, 6.805, 9.717], [9.951, 4.69, 8.351], [1.018, 8.115, 3.116], [4.484, 0.371, 7.734]], "Ta": [[6.18, 2.678, 2.818], [6.471, 5.16, 1.404], [0.421, 2.599, 8.87], [9.294, 5.941, 1.319], [5.307, 7.391, 10.672], [8.216, 4.44, 3.639], [7.487, 4.737, 6.89], [7.942, 5.325, 9.88], [3.023, 7.919, 1.672], [0.109, 4.708, 10.695], [4.814, 4.642, 9.584], [8.596, 3.168, 0.872], [5.49, 5.641, 4.124]], "Zr": [[6.416, 0.737, 9.365], [3.263, 2.634, 7.182], [2.018, 10.753, 8.429], [4.628, 9.065, 4.341], [0.5, 8.053, 0.193], [9.981, 7.179, 7.256], [7.249, 9.698, 2.259], [1.775, 5.488, 8.226]]}}, "run_times": ["tight r²SCAN relaxation in our DFT code, 5 runs (100 atoms): 33 to 176 s each on 16 vCPUs (AMD EPYC, Intel Xeon).", "r²SCAN relaxations in our DFT code at a strain of each sign, 25 runs (100 atoms): 83 to 262 s each on 16 vCPUs (AMD EPYC, Intel Xeon)."]}